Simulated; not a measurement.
{"material": "amorphous Si₆₇B₃₃ oxynitride with 14% N", "nominal_atomic_percent": {"B": 12.15, "N": 8.84, "O": 54.32, "Si": 24.68}, "how_its_cells_were_made": "The learned potential PET-MAD-S 1.6 cooled 6 melts of about 101 atoms (starting temperature 4100 to 4500 K) at 110 to 120 K/ps, with its pressure corrected to DFT's, to 45% of their starting temperature, and then to 300 K in a few ps. VASP, in r²SCAN+rVV10 without spin, then relaxed each glass's atoms and volume at 0 K. Springs kept the hot anions from pairing. So fast a quench leaves more disorder than a real glass has, and the composition may really crystallise or unmix.", "caution": "Some of these results are doubtful; see the notes after them.", "cells": 6, "density": {"method": "The volume that VASP's r²SCAN+rVV10 gave after the learned potential's quench.", "known_error": "It was 4% from the measured density (root mean square) in 45 oxide glasses and dense films.", "g_per_cm3": 2.21}, "thermal_conductivity": {"method": "Calculated by the harmonic theory of Allen and Feldman, in r²SCAN+rVV10 without spin, by our plane-wave PAW DFT code. That relaxed each cell's atoms again at its volume, to 0.003 eV/Å, and found its force constants by perturbation theory, at 500 eV and Γ. They were interpolated to 4×4×4 wavevectors, with the long-ranged forces of the Born charges. A mode's diffusivity sums its couplings to the others by the heat flux, and we gave that sum's delta function a Gaussian's standard deviation of 1.7 meV, which is four spacings of the lower half of the modes. The modes have Bose–Einstein statistics, and the structure is frozen at every temperature. Anharmonicity, the long free paths of sound waves, any electrons' heat and a film's interfaces are left out.", "known_error": "It usually reads low, and it failed its check on films. For about 55 bulk oxide glasses at room temperature, it gave a median 0.8 of the measured value, and 0.65 to 1.1 for eight in ten. About a quarter of those were measured as diffusivities, which we multiplied by our own heat capacities. For 19 oxide and nitride films the median was 0.8 too, but that range was 0.5 to 1.6, and it predicted the changes between one laboratory's films no better than assuming none. In–Zn and In–Ga–Zn oxides read 0.45 to 0.75, and no oxide of Hf or Zr could be checked. Other temperatures are nearly unchecked, and the cold values can be much lower still, as Si₃N₄'s was at 100 K.", "numerical_tests": "In tests on three to fourteen oxide cells each, other k-points, a higher cutoff or HSE06 moved the value at 300 K by under 2%. Twice the atoms moved Al₂O₃'s by 2%, and SiO₂'s by −1 ± 8%. VASP's force constants, with our own sum, agreed within 3% in two cells.", "cautions": ["Some of these results are doubtful; see the notes after them."], "at_300_k_w_per_m_k": 0.834, "its_standard_error_over_the_cells": 0.01, "by_cell_at_300_k_w_per_m_k": {"1": 0.852, "2": 0.825, "3": 0.843, "4": 0.84, "5": 0.859, "6": 0.783}, "thermal_diffusivity_at_300_k_mm2_per_s": 0.494, "by_temperature_w_per_m_k": {"100 K": 0.388, "150 K": 0.553, "200 K": 0.673, "250 K": 0.764, "300 K": 0.834, "400 K": 0.932, "500 K": 0.997, "600 K": 1.04}, "notes_on_the_results": {"cautions": ["In cells 2 and 6, some interpolated modes away from Γ are imaginary, and are left out."]}}, "minimum_thermal_conductivity": {"method": "Cahill and Pohl's formula, for comparison, with the speeds of sound from Voigt's averages of VASP's r²SCAN+rVV10 elastic constants. For those a learned potential proposed how the ions follow a strain.", "known_error": "For about 75 oxides and nitrides, the value at 300 K was a median 1.0 times the measured one, and 0.7 to 1.6 for eight in ten. Such cells' Young's moduli average about a fifth under the measured ones, so the speeds are probably a tenth low.", "longitudinal_and_transverse_speeds_km_per_s": [5.98, 3.52], "at_300_k_w_per_m_k": 1.1, "at_high_temperature_w_per_m_k": 1.3}, "thermodynamics": {"method": "Our harmonic sums over the same r²SCAN+rVV10 modes of our DFT code, at constant volume.", "known_error": "They weren't checked against measurements. They leave out anharmonicity, expansion, the glass transition and the configurational entropy.", "heat_capacity_j_per_g_k": {"100 K": 0.264, "150 K": 0.416, "200 K": 0.55, "250 K": 0.666, "300 K": 0.766, "400 K": 0.923, "500 K": 1.03, "600 K": 1.11}, "vibrational_entropy_at_300_k_j_per_k_and_mole_of_atoms": 13.0, "zero_point_energy_mev_per_atom": 114.0}, "vibrations": {"method": "Our sums over the same harmonic r²SCAN+rVV10 modes and Allen–Feldman diffusivities of our DFT code, with the cells pooled. A participation ratio is 1 where all atoms share a mode's energy equally.", "known_error": "They weren't checked against measurements. In four cells of various glasses, VASP's wavenumbers agreed within about 5 cm⁻¹ (root mean square). So small a cell describes the lowest band poorly, and overstates a localised mode's participation ratio.", "columns": ["per cent of the modes", "their mean diffusivity in mm²/s", "per cent of the conductivity at 300 K", "their mean participation ratio at Γ", "per cent of the infrared intensity at Γ, by the Born charges of every cell"], "by_wavenumber_per_cm": {"0 to 100": [5.5, 0.835, 16.5, 0.41, 0.0], "100 to 200": [10.7, 0.675, 25.0, 0.45, 0.1], "200 to 300": [10.4, 0.594, 19.9, 0.44, 0.5], "300 to 400": [11.5, 0.482, 16.0, 0.46, 2.6], "400 to 500": [10.6, 0.349, 9.3, 0.42, 6.4], "500 to 600": [6.2, 0.279, 3.7, 0.37, 3.1], "600 to 700": [6.9, 0.307, 3.6, 0.28, 3.1], "700 to 800": [6.6, 0.297, 2.7, 0.3, 4.1], "800 to 900": [6.2, 0.188, 1.2, 0.23, 8.2], "900 to 1000": [4.7, 0.127, 0.5, 0.15, 10.0], "1000 to 1100": [6.6, 0.176, 0.7, 0.16, 22.2], "1100 to 1200": [5.5, 0.214, 0.5, 0.16, 11.4], "1200 to 1300": [3.2, 0.173, 0.2, 0.09, 9.6], "1300 to 1400": [3.0, 0.262, 0.2, 0.1, 9.6], "1400 to 1500": [1.7, 0.174, 0.1, 0.08, 4.1], "1500 to 1600": [0.4, 0.118, 0.0, 0.04, 1.9], "1600 to 1700": [0.1, 0.02, 0.0, 0.03, 0.3], "1900 to 2000": [0.1, 0.011, 0.0, 0.02, 0.3], "2000 to 2100": [0.3, 0.103, 0.0, 0.02, 2.4]}}, "dielectric_response": {"method": "Perturbation theory in r²SCAN+rVV10 by our DFT code, on a shifted 2×2×2 mesh, with the ions' part from the harmonic modes at Γ. One soft mode can dominate that part in a cell, so these are medians over every cell.", "known_error": "These weren't themselves checked against measurements. In 356 oxide cells both constants were a median 2% above those of a method in VASP, whose static constant erred by about 25% against measured oxides. That one was 1.6 to 1.8 times too high for five of nine films with much La or Zr, and only 0.4 to 0.6 of the four highest measured constants, those of Nb₂O₅, SrTa₂O₆, LaLuO₃ and a bismuth borate.", "electronic_dielectric_constant": 2.34, "static_dielectric_constant": 4.16, "mean_born_charges_e": {"B": 2.12, "N": -1.88, "O": -1.64, "Si": 3.22}}, "notes_on_the_results": {"caution": ["In these cells, as last relaxed in r²SCAN+rVV10 by our DFT code, boron has only two neighbours within 2 Å at 8 of 74 sites. The learned potential's fast quench often leaves such atoms, which a real glass needn't have. In r²SCAN+rVV10, cells with them typically have a harmonic mode at 1,800 to 2,100 cm⁻¹, which cells without them lack."]}, "run_times": ["r²SCAN+rVV10 relaxation, perturbation theory with a field and Allen–Feldman sums in our DFT code, 6 runs (98 to 103 atoms): 372 to 466 s each on 16 vCPUs (AMD EPYC)."]}